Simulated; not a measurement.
{"formula": "ZrSeS", "space_group": "P3m1", "property": "relaxed structure and ground state", "method": {"name": "vdW-DF2", "program": "VASP 6.6.1", "in_general": "The crystal is relaxed with density functional theory in VASP, a plane-wave PAW code, using vdW-DF2, a nonlocal van der Waals functional, with spin. DFT starts from a learned potential's guess (PET-MAD or PET-OMat) where that lies near the starting structure, and from the starting structure too where the guess goes far. A few collinear magnetic orders are tried wherever a moment survives, and the relaxation keeps the starting symmetry unless such an order lowers it. All this is at 0 K, for perfectly ordered crystals, without zero-point energy, spin–orbit coupling or a Hubbard U. VASP gives the energies, forces and stresses, and our own optimiser moves the atoms and the cell, with the stress corrected for the finite cutoff.", "caveats": ["Real crystals have S and Se mixed at random. This is an ordered model, with S on one side of each layer and Se on the other."]}, "values": {"volume_Å3_per_atom": 26.7, "density_g_per_cm3": 4.19, "formation_energy_eV_per_atom": -1.547, "band_gap_eV": 0.83, "least_direct_gap_eV": 1.26, "magnetic_order": "none"}, "structure": {"cell": {"a": 3.846, "c": 6.253}, "sites": [["Zr", "1a", 0, 0, 0], ["Se", "1b", "1/3", "2/3", 0.2646], ["S", "1c", "2/3", "1/3", 0.7785]], "relaxed_in": "vdW-DF2", "starting_structure": "a calculated one from the Materials Project", "before_relaxation": {"space_group": "P3m1", "cell": {"a": 3.75, "c": 6.235}, "sites": [["Zr", "1a", 0, 0, 0], ["Se", "1b", "1/3", "2/3", 0.2591], ["S", "1c", "2/3", "1/3", 0.7784]]}}, "notes_on_the_results": {"notes": ["Relaxed ZrSeS: space group P3m1, 3 atoms in the primitive cell, 26.70 Å³ per atom, 4.19 g/cm³", "Neighbours: Zr has 3 S at 2.62 Å and 3 Se at 2.77 Å [ZrS₃Se₃ octahedron, angles 88 to 95°]. Se has 3 Zr at 2.77 Å. S has 3 Zr at 2.62 Å. The shortest Zr–Zr distance is 3.85 Å.", "The strongest bonds, judged by their lengths, form layers, and the shortest contact between those is Se–S at 3.91 Å.", "Formation energy: −1.547 eV per atom, from hcp Zr (space group P6_3/mmc), trigonal Se (space group P3_121) and orthorhombic S₈ (space group Fddd).", "Magnetism: no moments survive from a start with parallel spins.", "Band gap (vdW-DF2): 0.83 eV, indirect, from Γ to L. The least direct gap is 1.26 eV, at Γ."]}, "run_times": {"this_calculation": ["VASP, vdW-DF2 single point, 2 runs (3 atoms): 20 s (75 k-points, spin-polarised, light settings) and 33 s (288 k-points) on 16 vCPUs.", "The learned potential PET-OMat, finite-difference Hessian to precondition DFT's relaxation, 2 runs (3 atoms): 7 to 8 s each on 4 vCPUs (AMD EPYC).", "VASP, vdW-DF2 relaxation, 2 runs (3 atoms): 62 s (288 k-points, 3 steps) and 78 s (144 k-points, 4 steps) on 16 vCPUs (Intel Xeon).", "VASP, vdW-DF2 single point with band energies (3 atoms, 288 k-points, bands at 235 k-points): 53 s on 16 vCPUs (Intel Xeon).", "Together these used 67 vCPU-minutes."]}}